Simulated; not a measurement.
{"formula": "SrGe2O5", "space_group": "C2/c", "property": "Seebeck coefficient against doping and temperature", "of": {"carriers": "holes"}, "method": {"name": "Boltzmann equation at a constant relaxation time, on r²SCAN's bands with spin–orbit coupling", "program": "The DFT code and BoltzTraP2 26.3.1"}, "notes": ["BoltzTraP2 interpolated the bands from 235 k-points that symmetry leaves distinct, and misses further points near the edges by about 1 meV.", "Each mass is that of one parabolic band with as many holes and the same conductivity or Seebeck coefficient.", "The values without an axis are for grains of all orientations side by side. In so low a symmetry the axes are the conductivity's principal ones, which are found anew at each doping and temperature.", "While one sign of carrier conducts, the coefficient depends on how the relaxation time changes with energy, and not on its length. The second set of values has scattering in proportion to the density of states, which in doped crystals missed measurements by more, nearly always falling short, and sometimes had the wrong sign.", "Doping only moves the Fermi level in the static crystal's bands, which is crude at 10²¹ per cm³. Phonon drag and polarons are left out, and whether the crystal can be so doped or so heated isn't calculated.", "The remaining notes are on the crystal's structure and ground state.", "The gap in r²SCAN is typically 20 to 30% too narrow, by our tests."], "caution": "Some of these results are doubtful; see the notes after them.", "values": {"net_doping_per_cm3": [1e+18, 1e+19, 1e+20, 1e+21], "seebeck_coefficient_microvolt_per_K": {"300 K": [718, 520, 324, 139], "600 K": [782, 584, 386, 189], "900 K": [811, 612, 414, 214]}, "seebeck_coefficient_with_scattering_by_density_of_states_microvolt_per_K": {"300 K": [659, 461, 268, 108], "600 K": [753, 554, 357, 168], "900 K": [792, 594, 396, 200]}, "seebeck_coefficient_by_axis_microvolt_per_K": {"best conducting": {"300 K": [719, 521, 324, 140], "600 K": [782, 584, 385, 188], "900 K": [810, 612, 413, 214]}, "second": {"300 K": [722, 524, 328, 143], "600 K": [790, 592, 393, 197], "900 K": [817, 618, 420, 221]}, "third": {"300 K": [706, 508, 311, 123], "600 K": [762, 564, 365, 166], "900 K": [790, 592, 393, 193]}}, "conductivity_over_relaxation_time_1e18_per_ohm_m_s": {"300 K": [0.0081, 0.081, 0.8, 7.3], "600 K": [0.0064, 0.064, 0.63, 5.9], "900 K": [0.0052, 0.052, 0.51, 4.8]}, "conductivity_over_relaxation_time_by_axis_1e18_per_ohm_m_s": {"best conducting": {"300 K": [0.013, 0.13, 1.3, 12], "600 K": [0.01, 0.1, 1.0, 9.3], "900 K": [0.0081, 0.081, 0.81, 7.6]}, "second": {"300 K": [0.0084, 0.083, 0.83, 7.5], "600 K": [0.0069, 0.069, 0.69, 6.5], "900 K": [0.0058, 0.058, 0.58, 5.5]}, "third": {"300 K": [0.0032, 0.032, 0.31, 2.7], "600 K": [0.0022, 0.022, 0.22, 1.9], "900 K": [0.0016, 0.016, 0.16, 1.4]}}, "fermi_level_below_the_valence_band_top_eV": {"300 K": [-0.15, -0.09, -0.03, 0.05], "600 K": [-0.36, -0.24, -0.12, 0.01], "900 K": [-0.59, -0.41, -0.23, -0.04]}, "conductivity_mass_in_electron_masses": {"300 K": [3.5, 3.5, 3.5, 3.9], "600 K": [4.4, 4.4, 4.5, 4.8], "900 K": [5.4, 5.4, 5.5, 5.8]}, "seebeck_mass_in_electron_masses": {"300 K": [5.7, 5.7, 5.7, 5.5], "600 K": [4.7, 4.7, 4.7, 4.3], "900 K": [3.9, 3.9, 3.9, 3.6]}, "highest_power_factor_over_relaxation_time_1e10_W_per_m_K2_s": {"300 K": 14, "600 K": 21, "900 K": 22}, "doping_at_that_power_factor_per_cm3": {"300 K": 7e+20, "600 K": 1e+21, "900 K": 1e+21}, "seebeck_coefficient_at_that_power_factor_microvolt_per_K": {"300 K": 165, "600 K": 189, "900 K": 214}, "gap_of_these_bands_eV": 3.21}, "structure": {"cell": {"a": 6.701, "b": 8.995, "c": 6.923, "beta": 112.67}, "sites": [["Sr", "4e", 0, 0.3352, 0.25], ["Ge", "4a", 0, 0, 0], ["Ge", "4e", 0, 0.6918, 0.25], ["O", "4e", 0, 0.063, 0.25], ["O", "8f", 0.1008, 0.1963, 0.6], ["O", "8f", 0.1957, 0.4279, 0.9248]], "relaxed_in": "r²SCAN", "starting_structure": "a guess, made by putting other elements into another crystal's structure, and relaxing or resizing it with learned potentials"}, "ground_state": {"method": "r²SCAN", "program": "dft", "energy_above_hull_meV_per_atom": 11, "magnetic_order": "none"}, "notes_on_the_results": {"notes": ["The bands have a gap of 3.21 eV, against a gap of 3.21 eV without spin–orbit coupling.", "Within 0.3 eV of their top, the valence bands have maxima at a point near k = (0.33, 0, −0.18) (2 valleys) and at a point near k = (0.56, 0, −0.47) (2 valleys, 0.20 eV lower). Here k is in the reciprocal axes of the conventional cell. Valleys with a barrier of under 15 meV between them count as one.", "The highest power factor is sought among the dopings of 10¹⁷ to 10²¹ per cm³ that give the coefficient the carriers' own sign, and leave the Fermi level within 0.5 eV of the gap. At 600 and 900 K it is still rising at one of those limits."], "on_the_method": {"known_error": "In our only tests with gaps over 1 eV in r²SCAN, on three oxides and TiCoSb, whose gaps reach 2.2 eV, it fell short of all 14 measured coefficients, typically by a third."}}, "run_times": {"this_property": ["r²SCAN+SOC single point with band energies, 3 runs (16 atoms, 48 k-points): from 19 s (bands at 40 k-points) to 39 s (bands at 159 k-points) on 16 vCPUs (AMD EPYC), summing to 84 s.", "BoltzTraP2, band interpolation and Boltzmann transport (16 atoms, 9 bands, 235 irreducible k-points): 11 s on 4 vCPUs (Intel Xeon).", "BoltzTraP2, band interpolation and search for valleys (16 atoms, 9 bands, 235 irreducible k-points): 4 s on 4 vCPUs (Intel Xeon).", "Together these used 23 vCPU-minutes."]}}